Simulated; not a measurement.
{"formula": "Sr2ErRuO6", "space_group": "P2_1/c", "property": "phonon spectrum", "method": {"name": "harmonic phonons by finite displacements in r²SCAN", "program": "Our DFT code for the forces and phonopy 4.13 for the interpolation, with our own scripts for the force constants and sums", "known_error": "In our tests of r²SCAN on magnetic insulators, mostly with a U, the highest optical frequency at Γ, without any longitudinal shift, was typically 1% from the measured one and at worst 35% (17 crystals), and the entropy, which lacks the spins' part, up to 22% too low (4)."}, "notes": ["The force constants are from frozen waves at 8 distinct wavevectors, on a superlattice that is at least 11 Å across.", "The LO–TO splitting is from Born charges and ε∞ found by perturbation theory in our DFT code with PBEsol+U, on the crystal as relaxed in PBEsol+U, with a U of 3.5 eV on Ru, so the longitudinal modes and the highest frequency are less sure than the rest.", "The sums over the modes are given whether or not the crystal survives to each temperature, and leave out anharmonicity, thermal expansion and the spins' part.", "The sums also lack the part of the 4f electrons that are held in the core.", "An instability between the calculated wavevectors could be missed, as could a weak one to a uniform strain.", "The Debye temperature is that of a Debye spectrum with the same mean frequency, and can lie far from the usual one, which rests on the sound waves.", "The dispersion's lines are in the reciprocal axes of the conventional cell, and run from Γ up to the wave that doubles the primitive cell. A point with * is interpolated, which is least sure for the lowest branches, and can make a real mode imaginary. At ζ = 0 the longitudinal modes have their shift for that direction.", "Wavevectors q are in the reciprocal axes of the conventional cell.", "Our tests of these vibrations against measurement had no crystal with a partly filled 4f shell in the core.", "The remaining notes are on the crystal's structure and ground state.", "Er is calculated as trivalent, with its 4f electrons held in the core, so their moment and levels are left out. Its PAW file is pslibrary's, regenerated with an added f projector that was set by agreement with VASP.", "r²SCAN can choose the wrong magnetic order, or give one to a crystal that really has none."], "caution": "The crystal's structure or ground state is in some doubt; see the notes after the results.", "structure": {"cell": {"a": 5.748, "b": 5.774, "c": 9.936, "beta": 125.05}, "sites": [["Sr", "4e", 0.2574, 0.0308, 0.7507], ["Er", "2a", 0, 0, 0], ["Ru", "2d", 0.5, 0, 0.5], ["O", "4e", 0.1966, 0.015, 0.2651], ["O", "4e", 0.268, 0.7031, 0.0357], ["O", "4e", 0.3362, 0.2306, 0.0369]], "relaxed_in": "r²SCAN", "starting_structure": "a measured one from the Crystallography Open Database"}, "values": {"has_imaginary_modes": false, "highest_frequency_cm-1": 771, "optical_frequencies_at_gamma_cm-1": [84, 90, 93, 103, 110, 112, 118, 122, 123, 130, 132, 133, 137, 141, 145, 145, 156, 167, 188, 194, 198, 204, 205, 213, 221, 240, 266, 267, 270, 278, 289, 309, 326, 333, 349, 353, 359, 366, 382, 386, 395, 395, 402, 428, 430, 528, 532, 541, 542, 547, 559, 575, 577, 583, 704, 744, 771], "frequencies_at_zone_boundary_cm-1": {"q = (0, 0, 1/2)": [58, 58, 60, 60, 109, 109, 111, 111, 114, 114, 118, 118, 126, 126, 140, 140, 151, 151, 161, 161, 172, 172, 199, 199, 209, 209, 215, 215, 242, 242, 274, 274, 285, 285, 316, 316, 343, 343, 359, 359, 383, 383, 400, 400, 413, 413, 428, 428, 531, 531, 546, 546, 569, 569, 578, 578, 711, 711, 760, 760], "q = (1/2, 0, 0)": [63, 74, 78, 89, 92, 96, 99, 104, 105, 110, 115, 123, 138, 151, 152, 153, 163, 168, 172, 176, 182, 183, 186, 191, 200, 207, 208, 210, 243, 245, 253, 254, 307, 307, 326, 335, 347, 349, 361, 369, 371, 374, 379, 379, 425, 428, 441, 445, 556, 559, 560, 562, 568, 568, 571, 571, 735, 737, 752, 753], "q = (1/2, 1/2, 1/2)": [69, 69, 85, 85, 89, 89, 105, 105, 106, 106, 119, 119, 124, 124, 132, 132, 133, 133, 183, 183, 193, 193, 203, 203, 215, 215, 219, 219, 263, 263, 278, 278, 294, 294, 325, 325, 328, 328, 355, 355, 379, 379, 391, 391, 429, 429, 431, 431, 536, 536, 541, 541, 557, 557, 585, 585, 705, 705, 749, 749], "q = (0, 1/2, 1/2)": [70, 70, 86, 86, 92, 92, 101, 101, 104, 104, 123, 123, 146, 146, 168, 168, 170, 170, 179, 179, 183, 183, 188, 188, 198, 198, 206, 206, 241, 241, 272, 272, 302, 302, 324, 324, 355, 355, 370, 370, 375, 375, 385, 385, 416, 416, 431, 431, 564, 564, 565, 565, 568, 568, 569, 569, 734, 734, 753, 753], "q = (1/2, 0, 1/2)": [76, 76, 78, 78, 96, 96, 98, 98, 110, 110, 122, 122, 129, 129, 149, 149, 162, 162, 174, 174, 180, 180, 183, 183, 208, 208, 212, 212, 244, 244, 273, 273, 290, 290, 334, 334, 355, 355, 358, 358, 364, 364, 381, 381, 431, 431, 441, 441, 544, 544, 558, 558, 562, 562, 580, 580, 729, 729, 751, 751], "q = (0, 1/2, 0)": [78, 78, 84, 84, 93, 93, 100, 100, 105, 105, 121, 121, 129, 129, 161, 161, 162, 162, 179, 179, 180, 180, 188, 188, 206, 206, 220, 220, 240, 240, 278, 278, 308, 308, 318, 318, 339, 339, 372, 372, 377, 377, 385, 385, 415, 415, 433, 433, 543, 543, 564, 564, 568, 568, 576, 576, 728, 728, 750, 750], "q = (1/2, 1/2, 0)": [78, 78, 83, 83, 96, 96, 98, 98, 104, 104, 112, 112, 130, 130, 132, 132, 177, 177, 178, 178, 188, 188, 190, 190, 211, 211, 218, 218, 250, 250, 290, 290, 303, 303, 322, 322, 333, 333, 364, 364, 368, 368, 384, 384, 425, 425, 439, 439, 541, 541, 549, 549, 574, 574, 577, 577, 725, 725, 740, 740]}, "dispersion_cm-1": {"(ζ, 0, 0)": {"ζ = 0": [0, 0, 0, 84, 91, 93, 103, 110, 112, 118, 122, 123, 130, 133, 135, 137, 141, 145, 148, 156, 167, 188, 198, 200, 205, 213, 221, 239, 246, 266, 267, 270, 279, 290, 309, 327, 333, 349, 353, 361, 380, 386, 395, 395, 402, 416, 428, 430, 528, 532, 541, 544, 559, 575, 577, 583, 698, 704, 744, 771], "ζ = 1/4*": [48, 59, 81, 82, 92, 98, 100, 104, 114, 116, 122, 126, 130, 134, 137, 147, 147, 155, 161, 164, 168, 185, 188, 198, 204, 208, 218, 233, 245, 247, 261, 272, 291, 301, 321, 324, 346, 347, 357, 360, 375, 376, 385, 390, 414, 431, 431, 438, 538, 539, 552, 555, 563, 574, 574, 582, 712, 720, 746, 768], "ζ = 1/2": [63, 74, 78, 89, 92, 96, 99, 104, 105, 110, 115, 123, 138, 151, 152, 153, 163, 168, 172, 176, 182, 183, 186, 191, 200, 207, 208, 210, 243, 245, 253, 254, 307, 307, 326, 335, 347, 349, 361, 369, 371, 374, 379, 379, 425, 428, 441, 445, 556, 559, 560, 562, 568, 568, 571, 571, 735, 737, 752, 753]}, "(0, ζ, 0)": {"ζ = 0": [0, 0, 0, 85, 90, 93, 103, 110, 112, 118, 123, 125, 130, 132, 133, 137, 145, 145, 146, 156, 167, 194, 198, 198, 204, 212, 221, 239, 243, 267, 268, 270, 278, 289, 312, 327, 333, 353, 359, 366, 382, 386, 387, 395, 402, 402, 428, 432, 528, 541, 542, 547, 559, 575, 577, 583, 696, 704, 744, 771], "ζ = 1/4*": [45, 52, 76, 87, 92, 96, 102, 103, 111, 117, 121, 124, 128, 131, 132, 139, 154, 157, 162, 169, 171, 193, 194, 198, 204, 205, 220, 237, 238, 253, 272, 283, 286, 301, 313, 324, 331, 352, 363, 369, 373, 385, 390, 398, 400, 408, 432, 432, 541, 545, 547, 555, 555, 575, 578, 583, 707, 717, 741, 769], "ζ = 1/2": [78, 78, 84, 84, 93, 93, 100, 100, 105, 105, 121, 121, 129, 129, 161, 161, 162, 162, 179, 179, 180, 180, 188, 188, 206, 206, 220, 220, 240, 240, 278, 278, 308, 308, 318, 318, 339, 339, 372, 372, 377, 377, 385, 385, 415, 415, 433, 433, 543, 543, 564, 564, 568, 568, 576, 576, 728, 728, 750, 750]}, "(0, 0, ζ)": {"ζ = 0": [0, 0, 0, 84, 90, 93, 103, 110, 112, 119, 122, 123, 130, 133, 137, 141, 141, 145, 145, 156, 167, 188, 195, 203, 205, 213, 221, 239, 247, 266, 267, 270, 278, 290, 309, 327, 333, 349, 353, 366, 380, 386, 395, 395, 402, 407, 428, 430, 529, 532, 541, 547, 559, 575, 577, 583, 694, 704, 744, 771], "ζ = 1/4*": [32, 33, 66, 78, 78, 102, 103, 110, 112, 119, 122, 127, 127, 137, 138, 143, 144, 146, 149, 158, 165, 189, 192, 200, 204, 212, 217, 233, 241, 254, 270, 277, 278, 289, 311, 323, 337, 347, 355, 364, 381, 385, 397, 401, 402, 415, 424, 432, 529, 532, 544, 546, 561, 576, 576, 581, 701, 710, 748, 769], "ζ = 1/2": [58, 58, 60, 60, 109, 109, 111, 111, 114, 114, 118, 118, 126, 126, 140, 140, 151, 151, 161, 161, 172, 172, 199, 199, 209, 209, 215, 215, 242, 242, 274, 274, 285, 285, 316, 316, 343, 343, 359, 359, 383, 383, 400, 400, 413, 413, 428, 428, 531, 531, 546, 546, 569, 569, 578, 578, 711, 711, 760, 760]}}, "density_of_states": {"bin_width_cm-1": 40, "percent_of_modes": [0, 4, 14, 11, 11, 7, 5, 5, 7, 9, 6, 0, 0, 7, 6, 0, 0, 1, 4, 1]}, "mean_frequency_cm-1": 305, "mean_frequency_by_element_cm-1": {"Sr": 126, "Er": 150, "Ru": 272, "O": 396}, "debye_temperature_of_the_mean_frequency_K": 585, "widest_gap_cm-1": 107, "branch_groups": [{"branches": 48, "range_cm-1": [0, 445], "kinetic_energy_percent": {"O": 51, "Sr": 25, "Er": 12, "Ru": 11}}, {"branches": 8, "range_cm-1": [528, 587], "kinetic_energy_percent": {"O": 95}}, {"branches": 4, "range_cm-1": [694, 771], "kinetic_energy_percent": {"O": 96}}], "zero_point_energy_meV_per_atom": 56.8, "vibrational_free_energy_meV_per_atom": {"50 K": 57, "100 K": 54, "200 K": 43, "298 K": 23, "600 K": -76, "1000 K": -265}, "vibrational_entropy_J_per_K_mol_atoms": {"50 K": 1.8, "100 K": 6.5, "200 K": 15.8, "298 K": 23.3, "600 K": 38.7, "1000 K": 51.0}, "isochoric_heat_capacity_J_per_K_mol_atoms": {"50 K": 4.1, "100 K": 9.9, "200 K": 16.9, "298 K": 20.3, "600 K": 23.5, "1000 K": 24.4}, "isochoric_specific_heat_at_298_K_J_per_g_K": 0.376, "mean_on_site_force_constant_N_per_m": {"Sr": 98, "Er": 273, "Ru": 566, "O": 178}, "rms_displacement_along_one_axis_at_298_K_Å": {"Sr": 0.087, "Er": 0.06, "Ru": 0.053, "O": 0.089}, "rms_displacement_along_one_axis_at_0_K_Å": {"Sr": 0.042, "Er": 0.029, "Ru": 0.029, "O": 0.059}, "rms_displacement_by_axis_at_298_K_Å": {"Sr": {"a": 0.086, "b": 0.089, "c": 0.087}, "Er": {"a": 0.06, "b": 0.06, "c": 0.061}, "Ru": {"a": 0.052, "b": 0.052, "c": 0.053}, "O": {"a": 0.087, "b": 0.09, "c": 0.088}}}, "ground_state": {"method": "r²SCAN", "program": "our DFT code", "energy_above_hull_meV_per_atom": 0, "magnetic_order_without_4f_moments": "antiferromagnetic"}, "notes_on_the_results": {"notes": ["The optical frequencies at Γ are without the shift of the longitudinal modes, which takes none above the highest.", "The zone's boundary is listed only where a wave doubles the cell. The softest mode there has 37% of its kinetic energy on Sr, 35% on Er, 15% on O and 13% on Ru.", "The forces are those of its calculated antiferromagnetic order at 0 K.", "The remaining notes are on the crystal's structure and ground state.", "Without a U, the gap in r²SCAN of a compound with moments on an open d shell can be several times too narrow.", "The ground state leaves out spin–orbit coupling, which is strong on Ru, and can change or remove the moments, and with them the order and any gap."]}, "run_times": {"this_property": ["Our DFT code, r²SCAN single point, 145 runs (spin-polarised): from 21 s (20 atoms, 96 k-points) to 79 s (40 atoms, 48 k-points) on 16 vCPUs, summing to 2.2 h.", "Our DFT code, PBEsol+U single point (20 atoms, 36 k-points, spin-polarised): 29 s on 4 vCPUs (AMD EPYC).", "Our DFT code, PBEsol+U single point (20 atoms, 150 k-points, spin-polarised): 26 s on 16 vCPUs (AMD EPYC).", "Our DFT code, PBEsol+U relaxation (20 atoms, 36 k-points, spin-polarised, 6 steps): 56 s on 16 vCPUs (AMD EPYC).", "Our DFT code, PBEsol+U single point with band energies, 2 runs (20 atoms, 150 k-points, spin-polarised): 33 s (bands at 29 k-points) and 49 s (bands at 147 k-points) on 16 vCPUs (AMD EPYC).", "Our DFT code, PBEsol+U DFPT permittivity and Born charges with their ground state (20 atoms, 96 k-points, 384-point k-mesh for the field's response in a reduced basis, spin-polarised): 6.2 min on 32 vCPUs (AMD EPYC).", "phonopy, phonon spectrum and thermal properties from given force constants (20 atoms): 6 s on 4 vCPUs (AMD EPYC).", "phonopy, phonon density of states from given force constants (20 atoms): 3 s on 4 vCPUs (AMD EPYC).", "phonopy, phonon dispersion from given force constants (20 atoms): 1 s on 4 vCPUs (AMD EPYC).", "Together these used 39 vCPU-hours."]}}